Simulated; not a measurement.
{"formula": "PbNiPdO4", "space_group": "Imma", "property": "Bader charges", "method": {"name": "r²SCAN+U (U = 2.4 eV on Ni), with Bader's analysis of the density", "program": "our DFT code", "known_error": "In our tests on over 100 crystals, our DFT code's and VASP's mean charges of an element differed by 0.01 e in the median, and by about 0.3 e at most, in perchlorates, where our DFT code's match a calculation with all the electrons."}, "notes": ["Sites are numbered by element in the order of the structure's list, and are given only where an element's atoms differ by 0.05 e or more.", "A Bader charge is not an oxidation state: in a salt it's usually smaller, and in an alloy it also counts how the atoms share the space.", "Our own script averages the atoms' charges, and gives any maximum of the density on a bond between two like atoms of a non-metal or metalloid to those atoms.", "The values leave out spin–orbit coupling.", "The remaining notes are on the crystal's structure and ground state.", "In our tests on oxides of divalent Mn or Ni, the gap in r²SCAN with a U was mostly too narrow, by up to 1.8 eV.", "r²SCAN+U can choose the wrong magnetic order, or give one to a crystal that really has none."], "caution": "The crystal's structure or ground state is in some doubt; see the notes after the results.", "structure": {"cell": {"a": 6.232, "b": 6.722, "c": 8.675}, "sites": [["Pb", "4e", 0, 0.25, 0.6363], ["Ni", "4a", 0, 0, 0], ["Pd", "4c", 0.25, 0.25, 0.25], ["O", "8h", 0, 0.0579, 0.2376], ["O", "8i", 0.215, 0.25, 0.0179]], "relaxed_in": "r²SCAN+U (U = 2.4 eV on Ni)", "starting_structure": "a calculated one from the Alexandria database"}, "values": {"mean_charges_e": {"Pb": 1.42, "Ni": 1.31, "Pd": 1.42, "O": -1.04}, "charges_of_unlike_sites_e": {"O1": -0.98, "O2": -1.09}, "mean_basin_volumes_Å3": {"Pb": 21.8, "Ni": 9.9, "Pd": 11.6, "O": 11.9}}, "ground_state": {"method": "r²SCAN+U", "program": "our DFT code", "energy_above_hull_meV_per_atom": 57, "magnetic_order": "antiferromagnetic"}, "notes_on_the_results": {"notes": ["The remaining notes are on the crystal's structure and ground state.", "The ground state's band edges weren't searched for again with spin–orbit coupling, so its gap with that may be too wide."]}, "run_times": {"this_property": ["Our DFT code, r²SCAN+U single point with Bader charges (28 atoms, 96 k-points, spin-polarised): 16 s on 16 vCPUs (AMD EPYC)."]}}